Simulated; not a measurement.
{"formula": "C6H8Ag2N4O6S", "space_group": "P-1", "property": "spin–orbit splittings at the band edges", "method": {"name": "r²SCAN with spin–orbit coupling", "program": "dft", "known_error": "In our tests on 11 semiconductors with no atom heavier than tellurium, r²SCAN's split-off energies were typically 5% under the measured ones (in Carrier and Wei, arXiv:cond-mat/0403409), while its gaps are usually too narrow, and its spin splittings have had only one test against measurement (Sakano et al., arXiv:1205.3005)."}, "notes": ["The bands, and so the gap, were made self-consistent with spin–orbit coupling, with no atom moved.", "The crystal has an inversion, which with time reversal keeps every level twofold, so no band's spins are split.", "Coordinates of k are in the reciprocal axes of the conventional cell.", "The remaining notes are on the crystal's structure and ground state.", "r²SCAN+rVV10 puts Cu's and Ag's filled d levels too high, so such a compound's gap is typically 0.6 to 1.1 eV too narrow, and can close."], "structure": {"cell": {"a": 8.092, "b": 8.686, "c": 8.888, "alpha": 87.03, "beta": 74.15, "gamma": 66.77}, "sites": [["Ag", "2i", 0.0693, 0.205, 0.4467], ["Ag", "2i", 0.2628, 0.4594, 0.3817], ["C", "2i", 0.1247, 0.1968, 0.792], ["C", "2i", 0.1408, 0.1877, 0.0696], ["C", "2i", 0.1647, 0.2518, 0.9192], ["C", "2i", 0.2239, 0.3837, 0.8973], ["C", "2i", 0.2399, 0.4529, 0.7496], ["C", "2i", 0.2583, 0.4423, 0.026], ["O", "2i", 0.1174, 0.9404, 0.3293], ["O", "2i", 0.235, 0.8119, 0.9276], ["O", "2i", 0.2798, 0.7041, 0.4673], ["O", "2i", 0.3804, 0.699, 0.1833], ["O", "2i", 0.4315, 0.8855, 0.3454], ["O", "2i", 0.4783, 0.8416, 0.6512], ["N", "2i", 0.1375, 0.2697, 0.6588], ["N", "2i", 0.1682, 0.252, 0.1862], ["N", "2i", 0.1953, 0.3991, 0.6377], ["N", "2i", 0.2279, 0.3809, 0.1636], ["H", "2i", 0.0758, 0.0963, 0.8], ["H", "2i", 0.0954, 0.0853, 0.0952], ["H", "2i", 0.298, 0.7873, 0.0105], ["H", "2i", 0.2858, 0.5555, 0.7234], ["H", "2i", 0.306, 0.5436, 1.0168], ["H", "2i", 0.3248, 0.8207, 0.8319], ["H", "2i", 0.4473, 0.8532, 0.5511], ["H", "2i", 0.4764, 0.0704, 0.3426], ["S", "2i", 0.3021, 0.8086, 0.3293]], "relaxed_in": "r²SCAN+rVV10", "starting_structure": "a measured one from the Crystallography Open Database"}, "values": {"r²SCAN_gap_without_the_coupling_eV": 1.46, "r²SCAN_gap_with_the_coupling_eV": 1.43, "valence_top_at": "zone-boundary point k = (0.5, 0.5, 0.5)", "conduction_bottom_at": "Γ", "valence_spin_splitting_meV": 0, "valence_spin_splitting_coefficient_α_eV_Å": 0, "conduction_spin_splitting_meV": 0, "conduction_spin_splitting_coefficient_α_eV_Å": 0}, "ground_state": {"method": "r²SCAN+rVV10", "program": "dft", "energy_above_hull_meV_per_atom": 294, "magnetic_order": "none"}, "notes_on_the_results": {"notes": ["Without the coupling, neither edge is a threefold level that lies clear of the other bands, so no split-off energy is given.", "The remaining notes are on the crystal's structure and ground state.", "Its volume ends 6% smaller than in the measured structure from which it began. The calculation leaves out thermal and zero-point expansion."]}, "run_times": {"this_property": ["r²SCAN single point, 2 runs (54 atoms): 11 s (3×3×3 k-mesh) and 21 s (80 k-points) on 16 vCPUs (AMD EPYC).", "r²SCAN single point with band energies, 3 runs (54 atoms, 3×3×3 k-mesh): from 13 s (bands at 15 k-points) to 35 s (bands at 107 k-points) on 16 vCPUs (AMD EPYC), summing to 72 s.", "r²SCAN+SOC single point with band energies (54 atoms, 3×3×3 k-mesh, with a search for the band edges over many further k-points): 47 s on 16 vCPUs (AMD EPYC).", "Together these used 40 vCPU-minutes."]}}